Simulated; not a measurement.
{"series": "infrared bands: dissociative adsorption, as the face changes (reaction: GeH₄(g) → GeH₃* + H*; crystal: Si; cover of the other sites: H)", "what_changes": "the face", "about": "These values are gathered from the members' own records, and the series may have further members that aren't given here. A pair of members is compared in the methods that have both. The methods disagree on it if two put it in opposite orders, each by more than any stated margin, and it's otherwise too close to tell if one is within that margin. Signs are counted likewise. A percentage is null where the mean size is within the margin. Agreement between methods doesn't show that they're right.", "quantities": [{"quantity": "the harmonic wavenumber of the mean M–H stretch of MH₃, after the step, in cm⁻¹", "methods_and_checks": ["Plane-wave PAW DFT on slabs in VASP 6.6.1, with each method's force constants at its own minimum, for the atoms around the named group alone. In the quantity's name, M stands for an added group's central atom, A for one of the face's own atoms other than C, N, O or a chalcogen, and Hal for a halogen. A mean is over r²SCAN+rVV10's modes of that motion, by our code's assignment, whatever their phase or intensity, so neither it nor a highest mode need be where a member's band peaks. The other methods' modes are matched to those. Anharmonicity, which these values lack, lowers a stretch of H by about 4%, or more if it's hydrogen-bonded. Against 31 measured bands of groups on semiconductors, r²SCAN+rVV10's wavenumbers (with anharmonicity for stretches of H, and otherwise harmonic) are a median 0.6% off, or 12 cm⁻¹, with 12 too high. 30 are within 6%, and the worst is 7% off. Of 23 differences of 20 cm⁻¹ or more between like bands, 23 have the right sign, and their median error is 30%. That passed our marks, which were a median of 2.5%, nine in ten within 6%, four signs in five, and differences to 50%."], "members": [{"member": "(110), at two bonded surface atoms (bare Si and bare Si)", "note": "Here it's the mean Ge–H stretch of GeH₃ on Si.", "r²SCAN+rVV10": 2136.0, "rev-vdW-DF2": 2057.0, "PBEsol": 2074.0}, {"member": "(111), at two neighbouring top atoms (bare Si and bare Si)", "note": "Here it's the mean Ge–H stretch of GeH₃ on Si.", "r²SCAN+rVV10": 2133.0, "rev-vdW-DF2": 2056.0, "PBEsol": 2077.0}], "agreement": {"margin": 10.0, "all methods": {"on_each_member's_sign": {"agree": 2, "disagree": 0}, "on_each_pair's_order": {"agree": 0, "disagree": 0, "too_close_to_tell": 1}}, "rev-vdW-DF2 against r²SCAN+rVV10": {"on_each_member's_sign": {"agree": 2, "disagree": 0}, "on_each_pair's_order": {"agree": 0, "disagree": 0, "too_close_to_tell": 1}, "mean_difference": -78.0, "mean_absolute_difference_as_percent_of_the_mean_size": 3.7, "mean_absolute_difference_in_changes_between_members_as_percent_of_their_mean_size": null}, "PBEsol against r²SCAN+rVV10": {"on_each_member's_sign": {"agree": 2, "disagree": 0}, "on_each_pair's_order": {"agree": 0, "disagree": 0, "too_close_to_tell": 1}, "mean_difference": -59.0, "mean_absolute_difference_as_percent_of_the_mean_size": 2.8, "mean_absolute_difference_in_changes_between_members_as_percent_of_their_mean_size": null}}}, {"quantity": "the harmonic wavenumber of the mean A–H stretch of AH, after the step, in cm⁻¹", "methods_and_checks": ["Plane-wave PAW DFT on slabs in VASP 6.6.1, with each method's force constants at its own minimum, for the atoms around the named group alone. In the quantity's name, M stands for an added group's central atom, A for one of the face's own atoms other than C, N, O or a chalcogen, and Hal for a halogen. A mean is over r²SCAN+rVV10's modes of that motion, by our code's assignment, whatever their phase or intensity, so neither it nor a highest mode need be where a member's band peaks. The other methods' modes are matched to those. Anharmonicity, which these values lack, lowers a stretch of H by about 4%, or more if it's hydrogen-bonded. Against 31 measured bands of groups on semiconductors, r²SCAN+rVV10's wavenumbers (with anharmonicity for stretches of H, and otherwise harmonic) are a median 0.6% off, or 12 cm⁻¹, with 12 too high. 30 are within 6%, and the worst is 7% off. Of 23 differences of 20 cm⁻¹ or more between like bands, 23 have the right sign, and their median error is 30%. That passed our marks, which were a median of 2.5%, nine in ten within 6%, four signs in five, and differences to 50%."], "members": [{"member": "(110), at two bonded surface atoms (bare Si and bare Si)", "note": "Here it's the mean Si–H stretch of SiH on three Si.", "r²SCAN+rVV10": 2143.0, "rev-vdW-DF2": 2066.0, "PBEsol": 2079.0}, {"member": "(111), at two neighbouring top atoms (bare Si and bare Si)", "note": "Here it's the mean Si–H stretch of SiH on three Si.", "r²SCAN+rVV10": 2149.0, "rev-vdW-DF2": 2071.0, "PBEsol": 2087.0}], "agreement": {"margin": 10.0, "all methods": {"on_each_member's_sign": {"agree": 2, "disagree": 0}, "on_each_pair's_order": {"agree": 0, "disagree": 0, "too_close_to_tell": 1}}, "rev-vdW-DF2 against r²SCAN+rVV10": {"on_each_member's_sign": {"agree": 2, "disagree": 0}, "on_each_pair's_order": {"agree": 0, "disagree": 0, "too_close_to_tell": 1}, "mean_difference": -77.5, "mean_absolute_difference_as_percent_of_the_mean_size": 3.6, "mean_absolute_difference_in_changes_between_members_as_percent_of_their_mean_size": null}, "PBEsol against r²SCAN+rVV10": {"on_each_member's_sign": {"agree": 2, "disagree": 0}, "on_each_pair's_order": {"agree": 0, "disagree": 0, "too_close_to_tell": 1}, "mean_difference": -63.0, "mean_absolute_difference_as_percent_of_the_mean_size": 2.9, "mean_absolute_difference_in_changes_between_members_as_percent_of_their_mean_size": null}}}, {"quantity": "the harmonic wavenumber of the mean umbrella of MH₃, after the step, in cm⁻¹", "methods_and_checks": ["Plane-wave PAW DFT on slabs in VASP 6.6.1, with each method's force constants at its own minimum, for the atoms around the named group alone. In the quantity's name, M stands for an added group's central atom, A for one of the face's own atoms other than C, N, O or a chalcogen, and Hal for a halogen. A mean is over r²SCAN+rVV10's modes of that motion, by our code's assignment, whatever their phase or intensity, so neither it nor a highest mode need be where a member's band peaks. The other methods' modes are matched to those. Anharmonicity, which these values lack, lowers a stretch of H by about 4%, or more if it's hydrogen-bonded. Against 31 measured bands of groups on semiconductors, r²SCAN+rVV10's wavenumbers (with anharmonicity for stretches of H, and otherwise harmonic) are a median 0.6% off, or 12 cm⁻¹, with 12 too high. 30 are within 6%, and the worst is 7% off. Of 23 differences of 20 cm⁻¹ or more between like bands, 23 have the right sign, and their median error is 30%. That passed our marks, which were a median of 2.5%, nine in ten within 6%, four signs in five, and differences to 50%."], "members": [{"member": "(110), at two bonded surface atoms (bare Si and bare Si)", "note": "Here it's the mean umbrella of GeH₃ on Si.", "r²SCAN+rVV10": 785.0, "rev-vdW-DF2": 757.0, "PBEsol": 739.0}, {"member": "(111), at two neighbouring top atoms (bare Si and bare Si)", "note": "Here it's the mean umbrella of GeH₃ on Si.", "r²SCAN+rVV10": 776.0, "rev-vdW-DF2": 748.0, "PBEsol": 734.0}], "agreement": {"margin": 10.0, "all methods": {"on_each_member's_sign": {"agree": 2, "disagree": 0}, "on_each_pair's_order": {"agree": 0, "disagree": 0, "too_close_to_tell": 1}}, "rev-vdW-DF2 against r²SCAN+rVV10": {"on_each_member's_sign": {"agree": 2, "disagree": 0}, "on_each_pair's_order": {"agree": 0, "disagree": 0, "too_close_to_tell": 1}, "mean_difference": -28.0, "mean_absolute_difference_as_percent_of_the_mean_size": 3.6, "mean_absolute_difference_in_changes_between_members_as_percent_of_their_mean_size": null}, "PBEsol against r²SCAN+rVV10": {"on_each_member's_sign": {"agree": 2, "disagree": 0}, "on_each_pair's_order": {"agree": 0, "disagree": 0, "too_close_to_tell": 1}, "mean_difference": -44.0, "mean_absolute_difference_as_percent_of_the_mean_size": 5.6, "mean_absolute_difference_in_changes_between_members_as_percent_of_their_mean_size": null}}}]}